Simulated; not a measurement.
{"material": "Hf3Ge2", "space_group": "P4/mbm (127)", "method": "Plane-wave PAW DFT in our DFT code, on a perfect, fully ordered crystal, which may really be disordered, or stable only at another pressure or temperature. The main method, r²SCAN, relaxed it at 0 K within its space group, and searched its primitive cell for a lower electronic or magnetic state. Its Fermi surface is in r²SCAN, PBEsol, LAK (the meta-GGA of Lebeda, Aschebrock and Kümmel), HSE06 and r²SCAN with spin–orbit coupling, all from that structure and any moments, with no further search. Spin–orbit coupling is left out unless it's named. The interpolated bands were cut into sheets at a row of energies, for a thermal mean at 295 K, and Chambers's formula was summed over the electrons' semiclassical orbits on them, without magnetic breakdown. Except in any section on phonons, the scattering isn't calculated. Every state is assumed to have either the same mean free path λ or the same relaxation time, whose size then cancels from the weak-field Hall coefficient.", "definitions": "The Hall tensor R is that of E = (R B) × J, and is negative for electrons. Its mean is a third of its trace. The Hall density is 1/|eR|, from that mean, and counts the carriers only for a single round pocket. ρλ is the resistivity times an equal path, and its mean is that of the mean conductivity. The Hall mobility is the size of the mean R over the mean resistivity, so in an anisotropic metal it mixes directions. It's left out where the anisotropy is extreme, or puts it above the mobility for every choice of axes. The ballistic conductance is per area of the named plane. x lies along a, y in the plane of a and b, and z at right angles to both.", "tests": "Our tests, as shares of a Hall tensor's largest component (or of 0.5e-10 m³/C, if that is more), for assumed scattering: in the main method, finer meshes and sheets moved about 4,000 metals' tensors at 0 K by a median 0.3%, about one in 100 by over 10%, and the worst by 56%. Our own sum over the triangles stands in for the orbits where the usual sheets failed, where ρλ differs over tenfold between directions, or where the tensors at 0 and 295 K lie very far apart. In PBEsol, VASP with BoltzTraP2 repeated 131 cells of up to 8 atoms within a median 2.5% for equal paths and 5% for equal times, though a tenth were over about 20% off, and the worst 73%. The finer settings moved the mean transverse magnetoresistance at 100 T nm by a median 0.3% of itself and up to 20%, where it's over 0.001%. HSE06's k-mesh is twice as coarse as the others', and neither it nor the phonons' meshes were tested.", "lab_check": "Our Hall coefficients missed their lab check, which was fixed beforehand for equal paths. In 15 nonmagnetic compounds at room temperature, two of them silicides and none an aluminide, the main method's differed from the measured ones by a median 59%, with one sign wrong, and 5 of 14 elements' signs were wrong too. For equal times the compounds' differed by 57%, with no sign wrong. With the phonons' own scattering they differed by 39%, with no sign wrong, in the 14 that gave a value. Most of the measurements are of films or were read off figures, and three doubtful ones were left out. Other studies of three of our worst misses, which we looked for only afterwards, differ from those used by up to tenfold and lie nearer to ours, so these figures may overstate our errors up to twofold.", "series": ["The Ge–Hf system: Hall coefficients"], "doubts": ["Some of these results are doubtful; see the notes after them."], "with_the_phonons'_scattering": "Its phonons weren't calculated, so its stability is unchecked too.", "Hall_coefficient_at_295_K_for_assumed_scattering_1e-10_m3_C": {"r²SCAN": {"equal_mean_free_paths": {"field along a": 1.14, "field along c": 2.72, "mean": 1.67}, "equal_relaxation_times": {"field along a": -0.062, "field along c": 3.86, "mean": 1.25}}, "PBEsol": {"equal_mean_free_paths": {"field along a": 1.98, "field along c": 2.26, "mean": 2.08}, "equal_relaxation_times": {"field along a": 0.949, "field along c": 2.66, "mean": 1.52}}, "LAK": {"equal_mean_free_paths": {"field along a": 0.689, "field along c": 3.13, "mean": 1.5}, "equal_relaxation_times": {"field along a": -0.246, "field along c": 4.74, "mean": 1.42}}, "HSE06": {"equal_mean_free_paths": {"field along a": 0.642, "field along c": 3.7, "mean": 1.66}, "equal_relaxation_times": {"field along a": -0.091, "field along c": 4.74, "mean": 1.52}}, "r²SCAN with spin–orbit coupling": {"equal_mean_free_paths": {"field along a": 0.639, "field along c": 2.89, "mean": 1.39}, "equal_relaxation_times": {"field along a": -0.135, "field along c": 3.48, "mean": 1.07}}}, "its_mean_for_equal_paths": {"sign": "All 5 methods with a value have it positive, though they share that assumption.", "range_across_methods_1e-10_m3_C": 0.69, "as_percent_of_their_mean_size": 42.0}, "from_that_mean": {"r²SCAN": {"sign": "as of holes", "Hall_density_1e22_per_cm3": 3.74, "Hall_density_per_atom": 0.701, "Hall_mobility_for_each_nm_of_path_cm2_V_s": 1.04}, "PBEsol": {"sign": "as of holes", "Hall_density_1e22_per_cm3": 3.01, "Hall_density_per_atom": 0.564, "Hall_mobility_for_each_nm_of_path_cm2_V_s": 1.38}, "LAK": {"sign": "as of holes", "Hall_density_1e22_per_cm3": 4.16, "Hall_density_per_atom": 0.779, "Hall_mobility_for_each_nm_of_path_cm2_V_s": 0.916}, "HSE06": {"sign": "as of holes", "Hall_density_1e22_per_cm3": 3.75, "Hall_density_per_atom": 0.704, "Hall_mobility_for_each_nm_of_path_cm2_V_s": 1.01}, "r²SCAN with spin–orbit coupling": {"sign": "as of holes", "Hall_density_1e22_per_cm3": 4.49, "Hall_density_per_atom": 0.841, "Hall_mobility_for_each_nm_of_path_cm2_V_s": 0.843}}, "by_band_in_r²SCAN_for_equal_paths": {"about": "The bands near the Fermi level, upwards in energy, but for those with next to no part. Two that a screw axis sticks together on a face of the zone count as one.", "bands": [{"percent_of_the_conductivity": 1.6, "part_of_the_mean_Hall_coefficient_1e-10_m3_C": 0.56}, {"percent_of_the_conductivity": 52.3, "part_of_the_mean_Hall_coefficient_1e-10_m3_C": 1.74}, {"percent_of_the_conductivity": 46.2, "part_of_the_mean_Hall_coefficient_1e-10_m3_C": -0.634}]}, "magnetoresistance": {"about": "The rise of the resistivity in a field, in % and to no finer than 0.001, for equal paths. It depends only on the field times the path. A mean is over fields and currents along x, y and z. These values have no lab check.", "transverse_mean": {"r²SCAN": {"100 T nm": 0.82, "1000 T nm": 27.0}, "PBEsol": {"100 T nm": 0.93, "1000 T nm": 31.0}, "LAK": {"100 T nm": 0.7, "1000 T nm": 25.0}, "HSE06": {"100 T nm": 0.59, "1000 T nm": 23.0}, "r²SCAN with spin–orbit coupling": {"100 T nm": 1.2, "1000 T nm": 32.0}}, "longitudinal_mean": {"r²SCAN": {"100 T nm": 0.32, "1000 T nm": 6.6}, "PBEsol": {"100 T nm": 0.33, "1000 T nm": 7.0}, "LAK": {"100 T nm": 0.32, "1000 T nm": 7.1}, "HSE06": {"100 T nm": 0.32, "1000 T nm": 6.9}, "r²SCAN with spin–orbit coupling": {"100 T nm": 0.28, "1000 T nm": 5.4}}, "in_r²SCAN_at_100_T_nm": {"field along x": {"current along x": 0.39, "current along y": 1.0, "current along z": 0.58}, "field along y": {"current along x": 1.0, "current along y": 0.39, "current along z": 0.58}, "field along z": {"current along x": 0.86, "current along y": 0.86, "current along z": 0.16}}}, "Fermi_surface": {"r²SCAN": {"rho_lambda_1e-16_ohm_m2": {"along a": 18.3, "along c": 13.0, "mean": 16.1}, "mean_speed_1e5_m_s": 3.9, "ballistic_conductance_1e15_S_m2": {"(001)": 0.515, "(100)": 0.431, "(110)": 0.407, "(101)": 0.513, "(111)": 0.5}}, "PBEsol": {"rho_lambda_1e-16_ohm_m2": {"along a": 17.1, "along c": 12.1, "mean": 15.0}, "mean_speed_1e5_m_s": 3.54, "ballistic_conductance_1e15_S_m2": {"(001)": 0.555, "(100)": 0.462, "(110)": 0.438, "(101)": 0.551, "(111)": 0.538}}, "LAK": {"rho_lambda_1e-16_ohm_m2": {"along a": 18.5, "along c": 13.4, "mean": 16.4}, "mean_speed_1e5_m_s": 4.17, "ballistic_conductance_1e15_S_m2": {"(001)": 0.501, "(100)": 0.427, "(110)": 0.4, "(101)": 0.501, "(111)": 0.489}}, "HSE06": {"rho_lambda_1e-16_ohm_m2": {"along a": 18.6, "along c": 13.4, "mean": 16.5}, "mean_speed_1e5_m_s": 4.74, "ballistic_conductance_1e15_S_m2": {"(001)": 0.496, "(100)": 0.423, "(110)": 0.395, "(101)": 0.499, "(111)": 0.486}}, "r²SCAN with spin–orbit coupling": {"rho_lambda_1e-16_ohm_m2": {"along a": 18.8, "along c": 13.3, "mean": 16.5}, "mean_speed_1e5_m_s": 3.8, "ballistic_conductance_1e15_S_m2": {"(001)": 0.502, "(100)": 0.419, "(110)": 0.396, "(101)": 0.501, "(111)": 0.488}}}, "at_0_K": {"Hall_coefficient_1e-10_m3_C": {"r²SCAN": {"equal_mean_free_paths": {"field along a": 1.05, "field along c": 3.13, "mean": 1.74}, "equal_relaxation_times": {"field along a": -0.162, "field along c": 3.61, "mean": 1.1}}}, "largest_change_of_a_component_with_finer_meshes_and_sheets_in_r²SCAN": {"equal_mean_free_paths": {"1e-10_m3_C": 0.014, "percent_of_the_largest_component": 0.4}, "equal_relaxation_times": {"1e-10_m3_C": 0.009, "percent_of_the_largest_component": 0.3}}}, "copper_calculated_likewise": {"Hall_coefficient_at_295_K_1e-10_m3_C": {"with_the_phonons'_scattering": {"r²SCAN": -0.399, "PBEsol": -0.389, "RPBE": -0.477}, "equal_mean_free_paths": {"r²SCAN": -0.357, "PBEsol": -0.358, "LAK": -0.35, "HSE06": -0.375}, "equal_relaxation_times": {"r²SCAN": -0.452, "PBEsol": -0.453, "LAK": -0.444, "HSE06": -0.472}}, "transverse_magnetoresistance_at_100_T_nm_percent": {"r²SCAN": 0.027, "PBEsol": 0.027, "LAK": 0.027, "HSE06": 0.028}}, "structure_in_r²SCAN": {"conventional_cell": {"lengths_A": [7.1166, 7.1166, 3.7008], "angles_deg": [90.0, 90.0, 90.0]}, "primitive_vectors_A": [[7.1166, 0.0, 0.0], [0.0, 7.1166, 0.0], [0.0, 0.0, 3.7008]], "fractional_sites": [["Hf", 0.0, 0.0, 0.0], ["Hf", 0.5, 0.5, 0.0], ["Hf", 0.1698, 0.6698, 0.5], ["Hf", 0.8302, 0.3302, 0.5], ["Hf", 0.3302, 0.1698, 0.5], ["Hf", 0.6698, 0.8302, 0.5], ["Ge", 0.3692, 0.8692, 0.0], ["Ge", 0.6308, 0.1308, 0.0], ["Ge", 0.1308, 0.3692, 0.0], ["Ge", 0.8692, 0.6308, 0.0]]}, "notes_on_the_results": {"doubts": ["In HSE06 the program warned of a possible lower state, with a gap or unpaired spins, though true metals can get that warning too. None was searched for.", "For a field along at least one axis, the Hall coefficient's sign depends on the scattering."]}, "run_times": ["r²SCAN relaxation of the crystal, with a search for lower electronic states, in our DFT code (10 atoms): 96 s on 32 vCPUs (AMD EPYC).", "r²SCAN Fermi sheets at 295 K, with their orbits in a magnetic field, in our DFT code (10 atoms): 148 s on 16 vCPUs (AMD EPYC).", "r²SCAN Fermi sheets at 0 K, with their orbits in a magnetic field, in our DFT code, 2 runs (10 atoms): 26 to 131 s each on 16 vCPUs (AMD EPYC, Intel Xeon).", "PBEsol Fermi sheets at 295 K, with their orbits in a magnetic field, in our DFT code (10 atoms): 93 s on 16 vCPUs (AMD EPYC).", "LAK Fermi sheets at 295 K, with their orbits in a magnetic field, in our DFT code (10 atoms): 307 s on 16 vCPUs (Intel Xeon).", "HSE06 Fermi sheets at 295 K, with their orbits in a magnetic field, in our DFT code (10 atoms): 235 s on 16 vCPUs (Intel Xeon).", "r²SCAN with spin–orbit coupling Fermi sheets at 295 K, with their orbits in a magnetic field, in our DFT code (10 atoms): 628 s on 16 vCPUs (Intel Xeon)."]}